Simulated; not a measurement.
{"reaction": "Rh(acac)(chd) → Rh(acac) + chd", "what": "Loss of chd from (acetylacetonato)(1,3-cyclohexadiene)rhodium as a neutral molecule, in the gas", "ligands": {"acac": "acetylacetonato", "chd": "1,3-cyclohexadiene"}, "about": "Each species is calculated as one uncharged molecule in vacuum, in its lowest form found, whatever its form in a real solid, liquid or vapour. Molecules are chosen to fill series, and some have never been made.", "series": ["Loss of chd from M(acac)(chd) as a neutral molecule, in the gas", "Loss of L from Rh(acac)L as a neutral molecule, in the gas", "Loss of chd from Rh(chd)Z as a neutral molecule, in the gas"], "method": {"program": "The DFT code, in Gaussian basis sets, with all electrons and scalar relativity (X2C).", "structures": "Shapes, conformers and spins were searched with the learned potential OrbMol-v2. The lowest few of each spin were then relaxed in PBE0-D3(BJ), which also gave the harmonic vibrations. That used x2c-TZVPPall on C and H, and the energies' basis on other atoms.", "energies": "Single points on those structures, each with a search for lower electronic states, in x2c-TZVPPall (quadruple zeta from K on) with added diffuse functions, and with no counterpoise correction. Open shells are unrestricted, and so is a singlet where that lowers it. Each species has the spin that is lowest in ωB97M-V, which is the main method. ωB97M(2) is a double hybrid. Its second-order term can fail badly for a partly filled d shell, above all in the first row.", "CCSD(T)": "On restricted Hartree–Fock orbitals, in x2c-TZVPPall, plus MP2's change on going to x2c-QZVPPall with added diffuse functions. Hf to Hg instead have cc-pwCVTZ-PP and cc-pwCVQZ-PP, with core potentials. The valence is correlated, with any shells just under it, and the rest is frozen. It isn't extrapolated to a complete basis.", "thermal_terms": "An ideal gas at 1 bar, of rigid rotors with PBE0-D3(BJ)'s unscaled harmonic vibrations. The entropy of modes under about 100 cm⁻¹ is damped by Grimme's formula. Only one conformer counts, so entropies and free energies of floppy molecules are rough. All the methods share these terms, and the spin–orbit shift.", "charges_and_bond_orders": "Intrinsic charges and spin populations come from the DFT code's own form of intrinsic atomic orbitals, and bond orders are Wiberg–Mayer indices in similar orbitals.", "spin_orbit_coupling": "Its shift is that of self-consistent two-component PBE0, in a triple-zeta basis with spin–orbit core potentials on heavy atoms. A light degenerate radical has its first-order lowering instead, and a free F, Cl or Br atom has its hydride's shift plus that lowering (an atom's from the DFT code's built-in PBE atom)."}, "check_against_measurements": "This reaction counts as unchecked, as the check had too few cases like it. On 25 measured binding enthalpies of neutral ligands (mostly CO on transition metals, and amines and ethers on group 13), ωB97M-V is off by a mean of 13 kJ/mol (12%), and misses the marks that were set beforehand.", "check_of_the_search": "Of 139 random reactions that were searched again, with 2.5 times the effort and other random starts, 0 of 263 species and 2 of 32 saddles came out over 4 kJ/mol lower. The largest fall in a barrier was 41 kJ/mol (13%). The reaction enthalpies moved by a mean of 0.1 kJ/mol (0.04%). That leaves out 1 whose repeat hadn't ended.", "doubts": ["Some of these results are doubtful; see the notes after them."], "products_less_reactants": {"enthalpy_at_298_K_kJ_per_mol": {"ωB97M-V": 288.0, "PBE0-D3(BJ)": 308.4, "r²SCAN-D4": 331.9, "ωB97M(2)": 341.3, "CCSD(T)": 335.0}, "agreement": "The 5 values agree on its sign. They span 53 kJ/mol, or 19% of ωB97M-V's.", "its_parts_kJ_per_mol": {"ωB97M-V electronic energy": 298.0, "spin–orbit shift": -2.9, "PBE0-D3(BJ) zero-point energy": -8.3, "heating to 298 K": 1.2}, "PBE0-D3(BJ)_entropy_at_298_K_J_per_mol_K": 195, "ωB97M-V_Gibbs_energy_at_1_bar_kJ_per_mol": {"298 K": 230, "500 K": 188, "700 K": 147}, "D3(BJ)_dispersion's_part_of_PBE0's_value_kJ_per_mol": 15.4}, "the_broken_bond_in_PBE0-D3(BJ)": {"ligand": "chd", "binds": "by 4 of its 4 possible donor atoms", "distances_Å": {"Rh–C": [2.062, 2.062, 2.112, 2.113]}, "sum_of_those_bonds'_orders": 1.99, "ligand's_intrinsic_charge_e": -0.12, "ligand's_Bader_charge_e": -0.05, "electronic_energy_to_part_the_unrelaxed_fragments_kJ_per_mol": 466, "their_relaxation_afterwards_kJ_per_mol": {"the rest": -15, "the ligand": -131}}, "ceilings_on_the_rate": {"method": "A rough ceiling, as no path was searched: the equilibrium constant, times the rate at which the two products would rejoin if every collision of hard spheres 5 Å across did so, and at most kT/h. A barrier to rejoining, a change of spin or the need to line up makes the real rate lower, perhaps by powers of ten. It's the forward rate alone, in the high-pressure limit, so a small molecule at a reactor's pressure can be far slower, and a surface far faster. The rates aren't checked against measurements, and an error of 10 kJ/mol changes one 8-fold at 300 °C. The methods share their entropies, whose error can be tenfold too, and isn't in the spread.", "200 °C": {"log10_of_the_rate_per_s": {"ωB97M-V": -11.7, "PBE0-D3(BJ)": -14.0, "r²SCAN-D4": -16.6, "ωB97M(2)": -17.6, "CCSD(T)": -16.9}, "spread_across_methods_in_powers_of_ten": 5.9, "in_ωB97M-V": {"set_by": "the products' parting", "ΔH_kJ_per_mol": 286, "log10_of_the_prefactor_of_exp(−ΔH/RT)_per_s": 19.9}}, "300 °C": {"log10_of_the_rate_per_s": {"ωB97M-V": -6.1, "PBE0-D3(BJ)": -8.0, "r²SCAN-D4": -10.1, "ωB97M(2)": -11.0, "CCSD(T)": -10.4}, "spread_across_methods_in_powers_of_ten": 4.9, "in_ωB97M-V": {"set_by": "the products' parting", "ΔH_kJ_per_mol": 285, "log10_of_the_prefactor_of_exp(−ΔH/RT)_per_s": 19.8}}, "400 °C": {"log10_of_the_rate_per_s": {"ωB97M-V": -2.2, "PBE0-D3(BJ)": -3.8, "r²SCAN-D4": -5.6, "ωB97M(2)": -6.4, "CCSD(T)": -5.9}, "spread_across_methods_in_powers_of_ten": 4.1, "in_ωB97M-V": {"set_by": "the products' parting", "ΔH_kJ_per_mol": 283, "log10_of_the_prefactor_of_exp(−ΔH/RT)_per_s": 19.8}}}, "species": [{"species": "Rh(acac)(chd)", "name": "(acetylacetonato)(1,3-cyclohexadiene)rhodium", "formula": "C11H15O2Rh", "spin": "singlet", "spins_tried": ["singlet", "triplet"], "starts_relaxed": {"by the learned potential": 54, "by DFT, until clearly higher": 4}, "in_PBE0-D3(BJ)": {"bonds_to_the_centre": [{"ligand": "acac", "count": 1, "binds": "by 2 of its 2 possible donor atoms", "distances_Å": {"Rh–O": [2.037, 2.038]}, "sum_of_those_bonds'_orders": 0.69, "ligand's_intrinsic_charge_e": -0.53}, {"ligand": "chd", "count": 1, "binds": "by 4 of its 4 possible donor atoms", "distances_Å": {"Rh–C": [2.062, 2.062, 2.112, 2.113]}, "sum_of_those_bonds'_orders": 1.99, "ligand's_intrinsic_charge_e": -0.12}], "angles_degrees": {"O–Rh–O": [90], "O–Rh–chd": [135]}, "centre's_charge_e": {"intrinsic": 0.65, "Bader": 0.69}, "dipole_moment_D": 0.38, "highest_filled_level_eV": -5.9, "orbital_gap_eV": 4.97, "zero_point_energy_kJ_per_mol": 626.4, "entropy_at_298_K_J_per_mol_K": 499, "strongest_harmonic_infrared_bands_[cm⁻¹,km/mol]": [[1449, 142], [1471, 83], [1576, 370], [1641, 542], [3034, 86]], "atoms_Å": "Rh 0.000 0.000 0.000; C 3.188 -2.672 -1.163; C 1.825 -2.228 -0.715; O 1.682 -0.975 -0.607; C 0.845 -3.192 -0.469; C -0.476 -2.928 -0.097; C -1.428 -4.075 0.075; O -0.978 -1.785 0.109; H 3.272 -3.755 -1.232; H 3.935 -2.294 -0.463; H 3.406 -2.229 -2.136; H 1.121 -4.227 -0.610; H -2.266 -3.952 -0.614; H -1.839 -4.051 1.087; H -0.956 -5.040 -0.100; C -1.759 1.983 -1.227; C -0.337 2.416 -1.607; C 0.673 1.906 -0.613; C 0.413 1.869 0.768; C -0.920 1.463 1.125; C -1.762 1.165 0.039; H -2.415 2.852 -1.097; H -2.201 1.387 -2.028; H -0.076 2.036 -2.596; H -0.263 3.508 -1.671; H 1.714 1.970 -0.914; H 1.187 1.958 1.519; H -1.178 1.238 2.152; H -2.681 0.632 0.261"}}, {"species": "Rh(acac)", "name": "(acetylacetonato)rhodium", "formula": "C5H7O2Rh", "spin": "singlet", "⟨S²⟩_in_ωB97M-V": 0.205, "spins_tried": ["singlet", "triplet", "quintet"], "electronic_energies_of_other_low_spins_over_this_one_kJ_per_mol": {"triplet": {"ωB97M-V": 5.8, "PBE0-D3(BJ)": 5.3, "r²SCAN-D4": 14.2, "ωB97M(2)": 17.9}}, "starts_relaxed": {"by the learned potential": 58, "by DFT, until clearly higher": 3}, "in_PBE0-D3(BJ)": {"bonds_to_the_centre": [{"ligand": "acac", "count": 1, "binds": "by 2 of its 2 possible donor atoms", "distances_Å": {"Rh–O": [1.939, 1.939]}, "sum_of_those_bonds'_orders": 1.17, "ligand's_intrinsic_charge_e": -0.42}], "angles_degrees": {"O–Rh–O": [99]}, "centre's_charge_e": {"intrinsic": 0.42, "Bader": 0.56}, "centre's_intrinsic_spin_population": 0.0, "dipole_moment_D": 1.09, "highest_filled_level_eV": -5.33, "orbital_gap_eV": 3.78, "zero_point_energy_kJ_per_mol": 296.0, "entropy_at_298_K_J_per_mol_K": 392, "strongest_harmonic_infrared_bands_[cm⁻¹,km/mol]": [[626, 41], [1445, 157], [1469, 73], [1562, 301], [1592, 181]], "atoms_Å": "Rh 0.000 0.000 0.000; C -3.262 1.491 -2.157; C -2.381 1.112 -1.005; O -1.283 0.565 -1.340; C -2.804 1.373 0.302; C -2.122 1.093 1.490; C -2.747 1.453 2.804; O -0.980 0.542 1.583; H -4.192 1.948 -1.828; H -3.487 0.603 -2.751; H -2.730 2.189 -2.807; H -3.771 1.845 0.406; H -2.853 0.554 3.414; H -3.722 1.919 2.679; H -2.089 2.136 3.345"}}, {"species": "chd", "name": "1,3-cyclohexadiene", "formula": "C6H8", "smiles": "C1=CCCC=C1", "spin": "singlet"}], "notes_on_the_results": {"doubts": ["ωB97M-V's reaction energy is 47 kJ/mol below CCSD(T)'s 345 (both electronic), so the main value is unsure.", "In ωB97M-V, Rh(acac) is a mixture of spins (⟨S²⟩ is 0.20, against 0.00 for a pure singlet), and its energy isn't corrected for that.", "In ωB97M-V the triplet of Rh(acac) is only 6 kJ/mol higher, which is too little to be sure of its spin."]}, "run_times": ["search over shapes, conformers and spins, with the learned potential OrbMol-v2, 3 runs (14 to 29 atoms): 26 to 350 s each on 4 vCPUs (AMD EPYC).", "PBE0-D3(BJ) relaxations and vibrations, in the DFT code (29 atoms): 763 s on 16 vCPUs (AMD EPYC).", "single points in four functionals, with PBE0's charges and bond orders, in the DFT code (29 atoms): 476 s on 16 vCPUs (AMD EPYC).", "PBE0-D3(BJ) relaxations and vibrations, in the DFT code (15 atoms): 848 s on 8 vCPUs (AMD EPYC).", "single points in four functionals, with PBE0's charges and bond orders, in the DFT code, 2 runs (15 atoms): 363 s each on 8 vCPUs (AMD EPYC).", "PBE0-D3(BJ) relaxations and vibrations, in the DFT code (14 atoms): 26 s on 4 vCPUs (AMD EPYC).", "single points in four functionals, with PBE0's charges and bond orders, in the DFT code (14 atoms): 58 s on 4 vCPUs (AMD EPYC).", "PBE0 single points without and with spin–orbit coupling, in the DFT code (29 atoms): 51 s on 8 vCPUs (AMD EPYC).", "CCSD(T) in a triple-zeta basis, and MP2 in a quadruple-zeta one, in the DFT code (29 atoms): 97 s on one H200.", "PBE0 single points without and with spin–orbit coupling, in the DFT code, 2 runs (14 to 15 atoms): 6 to 211 s each on 4 vCPUs (AMD EPYC).", "CCSD(T) in a triple-zeta basis, and MP2 in a quadruple-zeta one, in the DFT code, 2 runs (14 to 15 atoms): 39 to 481 s each on 16 vCPUs (AMD EPYC).", "PBE0-D3(BJ) single points of the two unrelaxed fragments, in the DFT code (15 atoms): 79 s on 8 vCPUs (Intel Xeon)."]}